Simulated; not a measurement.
{"formula": "Ba5Zn5Ga2", "space_group": "C2/m", "property": "relaxed structure and formation energy", "method": {"name": "r²SCAN", "program": "dft", "known_error": "On alloys and other crystals with few anions or none in our tests, it missed measured formation enthalpies by 0.05 eV per atom and volumes by 1.5% on average. Its competing phases and elements may have used any of our builds. Put on one zero, their energies agreed within 0.13 meV per atom in nine of ten, but about one magnetic run in fifty ended in another state."}, "notes": ["A learned potential took the relaxation's first steps, and DFT finished it. No distortion of lower symmetry was looked for, except any that an order of spins or orbitals brings, so the crystal may be unstable against one.", "The hull is built from a list of measured and predicted phases of these elements, in the same method. Most of those were relaxed by a learned potential and then loosely by DFT, which in a few left the potential's cell as it was.", "The states at the Fermi level are averaged over about 0.1 eV.", "A label such as Ba1 counts that element's sites, in the structure's order.", "The formation energy is relative to bcc Ba, hcp Zn and α-Ga.", "Our list of phases has no other structure of this formula, so none was compared."], "caution": "Some of these results are doubtful; see the notes after them.", "values": {"formation_energy_eV_per_atom": -0.228, "energy_above_hull_meV_per_atom": 83, "cohesive_energy_eV_per_atom": 2.16, "band_gap_eV": 0.0, "states_at_fermi_level_per_eV_per_atom": 0.66, "unenhanced_sommerfeld_coefficient_mJ_per_K2_per_mol_of_atoms": 1.55, "density_g_per_cm3": 4.82, "volume_Å3_per_atom": 33.11, "magnetic_order": "ferromagnetic", "kind_of_order_is_decided_in_this_method": false, "net_moment_μB_per_formula_unit": 0.69, "dimensions_of_bonding": 3, "is_polar": false, "nearest_neighbours_Å": {"Zn–Ga": 2.5, "Ba–Zn": 3.4, "Ba–Ga": 3.42}, "neighbours": {"Ba1": "6 Zn (2 at 3.40 and 4 at 3.57 Å) and 4 Ga at 3.49 Å", "Ba2": "7 Zn (1 at 3.40, 2 at 3.48 and 4 at 3.50 Å), 3 Ga (1 at 3.44 and 2 at 3.58 Å) and 1 Ba at 3.90 Å", "Ba3": "1 Ga at 3.42 Å, 7 Zn at 3.48 to 3.95 Å and 1 Ba at 3.90 Å", "Zn1": "8 Ba (4 at 3.50 and 4 at 3.85 Å) and 2 Zn at 3.51 Å", "Zn2": "2 Ga at 2.50 Å (128° apart), 6 Ba (2 at 3.40, 2 at 3.48 and 2 at 3.50 Å) and 1 Zn at 3.51 Å", "Zn3": "1 Ga at 2.67 Å and 7 Ba at 3.48 to 3.95 Å", "Ga": "3 Zn (2 at 2.50 and 1 at 2.67 Å) and 6 Ba at 3.42 to 3.58 Å"}, "lowest_mixture_of_other_formulas": [{"formula": "Ba2Zn3", "space_group": "Immm", "share_of_atoms": 0.51, "formation_energy_eV_per_atom": -0.215, "structure_is_from": "Alexandria"}, {"formula": "Ba8Ga7", "space_group": "P2_13", "share_of_atoms": 0.357, "formation_energy_eV_per_atom": -0.468, "structure_is_from": "the Materials Project"}, {"formula": "BaZn5", "space_group": "Cmcm", "share_of_atoms": 0.133, "formation_energy_eV_per_atom": -0.26, "structure_is_from": "the Materials Project"}], "energy_above_that_mixture_meV_per_atom": 83}, "structure": {"cell": {"a": 17.428, "b": 4.5, "c": 13.173, "beta": 129.71}, "sites": [["Ba", "2a", 0, 0, 0], ["Ba", "4i", 0.3171, 0, 0.4266], ["Ba", "4i", 0.3858, 0, 0.197], ["Zn", "2c", 0, 0, 0.5], ["Zn", "4i", 0.0785, 0, 0.3121], ["Zn", "4i", 0.2939, 0, 0.8344], ["Ga", "4i", 0.3906, 0, 0.7388]], "relaxed_in": "r²SCAN", "before_relaxation": {"source": "a calculated one from the Alexandria database", "space_group": "C2/m", "cell": {"a": 17.635, "b": 4.562, "c": 13.259, "beta": 131.01}, "sites": [["Ba", "2a", 0, 0, 0], ["Ba", "4i", 0.315, 0, 0.4224], ["Ba", "4i", 0.385, 0, 0.1924], ["Zn", "2c", 0, 0, 0.5], ["Zn", "4i", 0.0777, 0, 0.3171], ["Zn", "4i", 0.2946, 0, 0.842], ["Ga", "4i", 0.3908, 0, 0.7394]]}}, "notes_on_the_results": {"notes": ["The magnetic order is undecided, since no order with opposed spins was tried. DFT often gives a metal weak moments that the real one lacks, so this one's may not be real."]}, "run_times": {"relaxation_and_ground_state": ["The learned potential PET-MAD, first guess at the structure, which DFT may not use (12 atoms): 13 s on 4 vCPUs (AMD EPYC).", "r²SCAN single point, 2 runs (12 atoms): 16 s (80 k-points, light settings) and 40 s (30 k-points, spin-polarised) on 4 vCPUs (AMD EPYC).", "r²SCAN single point, 4 runs (12 atoms, spin-polarised): from 12 s (80 k-points, light settings) to 52 s (240 k-points) on 16 vCPUs (AMD EPYC), summing to 96 s.", "r²SCAN relaxation (12 atoms, 108 k-points, spin-polarised, 6 steps): 38 s on 16 vCPUs (AMD EPYC).", "r²SCAN single point with band energies (12 atoms, 240 k-points, bands at 168 k-points, spin-polarised): 45 s on 16 vCPUs (AMD EPYC).", "Together these used 52 vCPU-minutes."]}}